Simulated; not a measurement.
{"formula": "MgCuAgAu", "space_group": "F-43m", "property": "plasma frequency and Fermi velocity", "method": {"name": "r²SCAN", "program": "The DFT code and BoltzTraP2 26.3.1", "known_error": "In our tests on 28 metals, its plasma frequencies missed the measured ones by 13% in the median and were mostly too high, most of all in the magnets Fe and FeSn, at 1.7 and 2.6 times the measured."}, "notes": ["BoltzTraP2 interpolated the bands from 120 irreducible k-points. The sums over the Fermi surface are at 300 K, without spin–orbit coupling. The plasma frequency is Drude's, unscreened. All electrons are taken to have one mean free path λ, which isn't calculated. Correlations that make electrons heavier are left out."], "structure": {"cell": {"a": 6.323}, "sites": [["Mg", "4a", 0, 0, 0], ["Cu", "4b", 0.5, 0.5, 0.5], ["Ag", "4c", 0.25, 0.25, 0.25], ["Au", "4d", 0.75, 0.75, 0.75]], "relaxed_in": "r²SCAN", "starting_structure": "a calculated one from the Alexandria database"}, "values": {"plasma_frequency_eV": 8.56, "rms_fermi_velocity_1e5_m_per_s": 12.6, "resistivity_times_mean_free_path_1e-16_ohm_m2": 8.52}, "ground_state": {"method": "r²SCAN", "program": "dft", "energy_above_hull_meV_per_atom": 91, "magnetic_order": "none"}, "notes_on_the_results": {"notes": ["On their own k-mesh, these sums have 0.28 states per eV and atom at the Fermi level."]}, "run_times": {"this_property": ["r²SCAN single point with band energies, 3 runs (4 atoms, 9×9×9 k-mesh): from 7 s (bands at 56 k-points) to 19 s (bands at 320 k-points) on 4 vCPUs (AMD EPYC), summing to 33 s.", "BoltzTraP2, band interpolation and Boltzmann transport, 2 runs (4 atoms, 3 bands): 7 s (120 irreducible k-points) and 8 s (56 irreducible k-points) on 4 vCPUs (Intel Xeon).", "Together these used 3.2 vCPU-minutes."]}}